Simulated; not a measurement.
{"formula": "ScRuSn", "space_group": "I4/mmm", "property": "electric field gradients and quadrupole couplings", "method": {"name": "r²SCAN", "program": "dft", "known_error": "In our tests on 74 crystals, 83 quadrupole couplings of various elements lay typically 10% from the measured ones, and within 25% four times in five, though small ones can be far off."}, "notes": ["The gradients are for atoms at rest. Vzz is the tensor's principal value of largest size. A coupling is the size of eQVzz/h, for the isotope's tabulated quadrupole moment Q (Stone, IAEA, INDC(NDS)-0833, 2021).", "Spin–orbit coupling is left out, which can move the gradients at and beside Sn. In our tests it moved some heavy elements' by next to nothing, and Bi's in Bi₂Se₃ by over half."], "caution": "Some of these results are doubtful; see the notes after them.", "structure": {"cell": {"a": 4.322, "c": 13.078}, "sites": [["Sc", "4e", 0, 0, 0.1294], ["Ru", "4c", 0, 0.5, 0], ["Sn", "4e", 0, 0, 0.371]], "relaxed_in": "r²SCAN", "starting_structure": "a calculated one from the Open Quantum Materials Database"}, "values": {"sites": {"Sc": {"Vzz_1e21_V_per_m2": -1.22, "asymmetry": 0.0, "Vzz_axis": "along c", "isotope": "45Sc", "quadrupole_coupling_size_MHz": 6.48, "highest_NQR_line_MHz": 1.39}, "Ru": {"Vzz_1e21_V_per_m2": 4.71, "asymmetry": 0.29, "isotope": "101Ru", "quadrupole_coupling_size_MHz": 52.4, "highest_NQR_line_MHz": 15.5}, "Sn": {"Vzz_1e21_V_per_m2": -1.49, "asymmetry": 0.0}}}, "ground_state": {"method": "r²SCAN", "program": "dft", "energy_above_hull_meV_per_atom": 0, "magnetic_order": "none"}, "notes_on_the_results": {"notes": ["At Ru and Sn, a coarser mesh of k-points may change the gradient by up to a quarter, or by 0.04 × 10²¹ V/m² where it is small."]}, "run_times": {"this_property": ["r²SCAN single point with electric field gradients (6 atoms, 3,200 k-points): 14 s on 16 vCPUs (Intel Xeon).", "r²SCAN single point with electric field gradients (6 atoms, 1,728 k-points): 23 s on 4 vCPUs (AMD EPYC).", "Together these used 5.3 vCPU-minutes."]}}